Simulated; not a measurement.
{"series": "On α-AlF₃(01-12) at its sixfold site, one Al atom takes one CH₃ after another", "what_changes": "their number", "about": "These values are gathered from the members' own records, and the series may have further members that aren't given here. A pair of members is compared in the methods that have both. The methods disagree on it if two put it in opposite orders, each by more than any stated margin, and it's otherwise too close to tell if one is within that margin. Signs are counted likewise. A percentage is null where the mean size is within the margin. Agreement between methods doesn't show that they're right.", "quantities": [{"quantity": "the energy to take up the last ligand from its acid, in eV", "methods_and_checks": ["A model of a step in thermal atomic layer etching. Materials and reagents are varied systematically, so this pair needn't be a known or workable etch. Each value is the energy of its equation's right side less the left, so a large positive one is a very unfavourable step. What isn't in square brackets is a gas. Each gas is the one written molecule, though some would condense or form dimers, as those of Al and Ga do strongly. Plane-wave PAW DFT, with no zero-point terms. Learned potentials proposed the structures, r²SCAN+rVV10 converged them, and any other method is a single point on those. RPBE has no dispersion term, so can put a state that dispersion binds, as it does a large adsorbed molecule, far too high. This sort missed our check against the temperatures at which chlorosilanes and TiCl₄ begin to etch fluoride powders, which tests only an order. Over 17 cases, the energy of an atom's whole removal from one flat face in r²SCAN+rVV10 put 28 of 38 like pairs (74%) in the measured order, where the mark was 75% and chance gives 50%. Those cases rest on seven slabs, and no other ligand or sort of surface was tested. With two or more ligands on the atom, one search alone can miss a far lower form. "], "members": [{"member": "1", "note": "[surface] + CH₄ → [Al with 1 CH₃] + HF.", "r²SCAN+rVV10": 2.17, "HSE06-D3(BJ)": 2.0, "rev-vdW-DF2": 2.01, "RPBE": 2.06, "ωB97M-V": 2.06}, {"member": "2", "note": "[Al with 1 CH₃] + CH₄ → [Al with 2 CH₃] + HF. With 2 CH₃, a form with a ligand on a neighbouring atom may lie lower.", "r²SCAN+rVV10": 3.19, "HSE06-D3(BJ)": 2.95, "rev-vdW-DF2": 2.94, "RPBE": 2.85, "ωB97M-V": 3.1}, {"member": "3", "note": "[Al with 2 CH₃] + CH₄ → [Al with 3 CH₃] + HF. With 2 CH₃, a form with a ligand on a neighbouring atom may lie lower. By a learned potential, the surface with 3 CH₃ on its Al atom and 3 F fewer is metastable by about 1.0 eV.", "r²SCAN+rVV10": 2.79, "HSE06-D3(BJ)": 2.59, "rev-vdW-DF2": 2.62, "RPBE": 2.67, "ωB97M-V": 2.77}], "agreement": {"margin": 0.03, "all methods but RPBE": {"on_each_member's_sign": {"agree": 3, "disagree": 0}, "on_each_pair's_order": {"agree": 3, "disagree": 0}}, "all methods": {"on_each_member's_sign": {"agree": 3, "disagree": 0}, "on_each_pair's_order": {"agree": 3, "disagree": 0}}, "HSE06-D3(BJ) against r²SCAN+rVV10": {"on_each_member's_sign": {"agree": 3, "disagree": 0}, "on_each_pair's_order": {"agree": 3, "disagree": 0}, "mean_difference": -0.203, "mean_absolute_difference_as_percent_of_the_mean_size": 7.5, "mean_absolute_difference_in_changes_between_members_as_percent_of_their_mean_size": 6.9}, "rev-vdW-DF2 against r²SCAN+rVV10": {"on_each_member's_sign": {"agree": 3, "disagree": 0}, "on_each_pair's_order": {"agree": 3, "disagree": 0}, "mean_difference": -0.193, "mean_absolute_difference_as_percent_of_the_mean_size": 7.1, "mean_absolute_difference_in_changes_between_members_as_percent_of_their_mean_size": 8.8}, "ωB97M-V against r²SCAN+rVV10": {"on_each_member's_sign": {"agree": 3, "disagree": 0}, "on_each_pair's_order": {"agree": 3, "disagree": 0}, "mean_difference": -0.0733, "mean_absolute_difference_as_percent_of_the_mean_size": 2.7, "mean_absolute_difference_in_changes_between_members_as_percent_of_their_mean_size": 8.8}, "RPBE against r²SCAN+rVV10": {"on_each_member's_sign": {"agree": 3, "disagree": 0}, "on_each_pair's_order": {"agree": 3, "disagree": 0}, "mean_difference": -0.19, "mean_absolute_difference_as_percent_of_the_mean_size": 7.0, "mean_absolute_difference_in_changes_between_members_as_percent_of_their_mean_size": 22.5}}}, {"quantity": "the energy for the atom to leave with its ligands, in eV", "methods_and_checks": ["A model of a step in thermal atomic layer etching. Materials and reagents are varied systematically, so this pair needn't be a known or workable etch. Each value is the energy of its equation's right side less the left, so a large positive one is a very unfavourable step. What isn't in square brackets is a gas. Each gas is the one written molecule, though some would condense or form dimers, as those of Al and Ga do strongly. Plane-wave PAW DFT, with no zero-point terms. Learned potentials proposed the structures, r²SCAN+rVV10 converged them, and any other method is a single point on those. RPBE has no dispersion term, so can put a state that dispersion binds, as it does a large adsorbed molecule, far too high. This sort missed our check against the temperatures at which chlorosilanes and TiCl₄ begin to etch fluoride powders, which tests only an order. Over 17 cases, the energy of an atom's whole removal from one flat face in r²SCAN+rVV10 put 28 of 38 like pairs (74%) in the measured order, where the mark was 75% and chance gives 50%. Those cases rest on seven slabs, and no other ligand or sort of surface was tested. With two or more ligands on the atom, one search alone can miss a far lower form. "], "members": [{"member": "1", "note": "[Al with 1 CH₃] → [vacancy] + AlF₂(CH₃). In r²SCAN+rVV10 the vacancy can heal by 0.8 eV.", "r²SCAN+rVV10": 5.36, "HSE06-D3(BJ)": 4.93, "rev-vdW-DF2": 4.47, "RPBE": 2.89, "ωB97M-V": 5.15}, {"member": "2", "note": "[Al with 2 CH₃] → [vacancy] + AlF(CH₃)₂. With 2 CH₃, a form with a ligand on a neighbouring atom may lie lower. In r²SCAN+rVV10 the vacancy can heal by 0.8 eV.", "r²SCAN+rVV10": 4.2, "HSE06-D3(BJ)": 3.89, "rev-vdW-DF2": 3.49, "RPBE": 1.95, "ωB97M-V": 4.03}, {"member": "3", "note": "[Al with 3 CH₃] → [vacancy] + Al(CH₃)₃. By a learned potential, the surface with 3 CH₃ on its Al atom and 3 F fewer is metastable by about 1.0 eV. In r²SCAN+rVV10 the vacancy can heal by 0.8 eV.", "r²SCAN+rVV10": 3.58, "HSE06-D3(BJ)": 3.34, "rev-vdW-DF2": 2.97, "RPBE": 1.34, "ωB97M-V": 3.38}], "agreement": {"margin": 0.03, "all methods but RPBE": {"on_each_member's_sign": {"agree": 3, "disagree": 0}, "on_each_pair's_order": {"agree": 3, "disagree": 0}}, "all methods": {"on_each_member's_sign": {"agree": 3, "disagree": 0}, "on_each_pair's_order": {"agree": 3, "disagree": 0}}, "HSE06-D3(BJ) against r²SCAN+rVV10": {"on_each_member's_sign": {"agree": 3, "disagree": 0}, "on_each_pair's_order": {"agree": 3, "disagree": 0}, "mean_difference": -0.327, "mean_absolute_difference_as_percent_of_the_mean_size": 7.5, "mean_absolute_difference_in_changes_between_members_as_percent_of_their_mean_size": 10.7}, "rev-vdW-DF2 against r²SCAN+rVV10": {"on_each_member's_sign": {"agree": 3, "disagree": 0}, "on_each_pair's_order": {"agree": 3, "disagree": 0}, "mean_difference": -0.737, "mean_absolute_difference_as_percent_of_the_mean_size": 16.8, "mean_absolute_difference_in_changes_between_members_as_percent_of_their_mean_size": 15.7}, "ωB97M-V against r²SCAN+rVV10": {"on_each_member's_sign": {"agree": 3, "disagree": 0}, "on_each_pair's_order": {"agree": 3, "disagree": 0}, "mean_difference": -0.193, "mean_absolute_difference_as_percent_of_the_mean_size": 4.4, "mean_absolute_difference_in_changes_between_members_as_percent_of_their_mean_size": 2.2}, "RPBE against r²SCAN+rVV10": {"on_each_member's_sign": {"agree": 3, "disagree": 0}, "on_each_pair's_order": {"agree": 3, "disagree": 0}, "mean_difference": -2.32, "mean_absolute_difference_as_percent_of_the_mean_size": 53.0, "mean_absolute_difference_in_changes_between_members_as_percent_of_their_mean_size": 12.9}}}, {"quantity": "the energy of the whole removal from this site, in eV", "methods_and_checks": ["A model of a step in thermal atomic layer etching. Materials and reagents are varied systematically, so this pair needn't be a known or workable etch. Each value is the energy of its equation's right side less the left, so a large positive one is a very unfavourable step. What isn't in square brackets is a gas. Each gas is the one written molecule, though some would condense or form dimers, as those of Al and Ga do strongly. Plane-wave PAW DFT, with no zero-point terms. Learned potentials proposed the structures, r²SCAN+rVV10 converged them, and any other method is a single point on those. RPBE has no dispersion term, so can put a state that dispersion binds, as it does a large adsorbed molecule, far too high. This sort missed our check against the temperatures at which chlorosilanes and TiCl₄ begin to etch fluoride powders, which tests only an order. Over 17 cases, the energy of an atom's whole removal from one flat face in r²SCAN+rVV10 put 28 of 38 like pairs (74%) in the measured order, where the mark was 75% and chance gives 50%. Those cases rest on seven slabs, and no other ligand or sort of surface was tested. With two or more ligands on the atom, one search alone can miss a far lower form. "], "members": [{"member": "1", "note": "[surface] + CH₄ → [vacancy] + AlF₂(CH₃) + HF. In r²SCAN+rVV10 the vacancy can heal by 0.8 eV.", "r²SCAN+rVV10": 7.53, "HSE06-D3(BJ)": 6.93, "rev-vdW-DF2": 6.48, "RPBE": 4.95, "ωB97M-V": 7.21}, {"member": "2", "note": "[surface] + 2 CH₄ → [vacancy] + AlF(CH₃)₂ + 2 HF. In r²SCAN+rVV10 the vacancy can heal by 0.8 eV.", "r²SCAN+rVV10": 9.56, "HSE06-D3(BJ)": 8.84, "rev-vdW-DF2": 8.44, "RPBE": 6.87, "ωB97M-V": 9.19}, {"member": "3", "note": "[surface] + 3 CH₄ → [vacancy] + Al(CH₃)₃ + 3 HF. In r²SCAN+rVV10 the vacancy can heal by 0.8 eV.", "r²SCAN+rVV10": 11.73, "HSE06-D3(BJ)": 10.88, "rev-vdW-DF2": 10.54, "RPBE": 8.93, "ωB97M-V": 11.31}], "agreement": {"margin": 0.03, "all methods but RPBE": {"on_each_member's_sign": {"agree": 3, "disagree": 0}, "on_each_pair's_order": {"agree": 3, "disagree": 0}}, "all methods": {"on_each_member's_sign": {"agree": 3, "disagree": 0}, "on_each_pair's_order": {"agree": 3, "disagree": 0}}, "HSE06-D3(BJ) against r²SCAN+rVV10": {"on_each_member's_sign": {"agree": 3, "disagree": 0}, "on_each_pair's_order": {"agree": 3, "disagree": 0}, "mean_difference": -0.723, "mean_absolute_difference_as_percent_of_the_mean_size": 7.5, "mean_absolute_difference_in_changes_between_members_as_percent_of_their_mean_size": 6.0}, "rev-vdW-DF2 against r²SCAN+rVV10": {"on_each_member's_sign": {"agree": 3, "disagree": 0}, "on_each_pair's_order": {"agree": 3, "disagree": 0}, "mean_difference": -1.12, "mean_absolute_difference_as_percent_of_the_mean_size": 11.7, "mean_absolute_difference_in_changes_between_members_as_percent_of_their_mean_size": 3.3}, "ωB97M-V against r²SCAN+rVV10": {"on_each_member's_sign": {"agree": 3, "disagree": 0}, "on_each_pair's_order": {"agree": 3, "disagree": 0}, "mean_difference": -0.37, "mean_absolute_difference_as_percent_of_the_mean_size": 3.9, "mean_absolute_difference_in_changes_between_members_as_percent_of_their_mean_size": 2.4}, "RPBE against r²SCAN+rVV10": {"on_each_member's_sign": {"agree": 3, "disagree": 0}, "on_each_pair's_order": {"agree": 3, "disagree": 0}, "mean_difference": -2.69, "mean_absolute_difference_as_percent_of_the_mean_size": 28.0, "mean_absolute_difference_in_changes_between_members_as_percent_of_their_mean_size": 5.2}}}, {"quantity": "the energy of the whole removal from the bulk crystal, in eV", "methods_and_checks": ["A model of a step in thermal atomic layer etching. Materials and reagents are varied systematically, so this pair needn't be a known or workable etch. Each value is the energy of its equation's right side less the left, so a large positive one is a very unfavourable step. What isn't in square brackets is a gas. Each gas is the one written molecule, though some would condense or form dimers, as those of Al and Ga do strongly. Plane-wave PAW DFT, with no zero-point terms. Learned potentials proposed the structures, r²SCAN+rVV10 converged them, and any other method is a single point on those. RPBE has no dispersion term, so can put a state that dispersion binds, as it does a large adsorbed molecule, far too high. This sort missed our check against the temperatures at which chlorosilanes and TiCl₄ begin to etch fluoride powders, which tests only an order. Over 17 cases, the energy of an atom's whole removal from one flat face in r²SCAN+rVV10 put 28 of 38 like pairs (74%) in the measured order, where the mark was 75% and chance gives 50%. Those cases rest on seven slabs, and no other ligand or sort of surface was tested. With two or more ligands on the atom, one search alone can miss a far lower form. "], "members": [{"member": "1", "note": "[Al's share of the crystal] + CH₄ → AlF₂(CH₃) + HF.", "r²SCAN+rVV10": 5.2, "HSE06-D3(BJ)": 4.77, "rev-vdW-DF2": 4.5, "RPBE": 3.44, "ωB97M-V": 4.95}, {"member": "2", "note": "[Al's share of the crystal] + 2 CH₄ → AlF(CH₃)₂ + 2 HF.", "r²SCAN+rVV10": 7.23, "HSE06-D3(BJ)": 6.67, "rev-vdW-DF2": 6.46, "RPBE": 5.36, "ωB97M-V": 6.92}, {"member": "3", "note": "[Al's share of the crystal] + 3 CH₄ → Al(CH₃)₃ + 3 HF.", "r²SCAN+rVV10": 9.4, "HSE06-D3(BJ)": 8.71, "rev-vdW-DF2": 8.56, "RPBE": 7.42, "ωB97M-V": 9.04}], "agreement": {"margin": 0.03, "all methods but RPBE": {"on_each_member's_sign": {"agree": 3, "disagree": 0}, "on_each_pair's_order": {"agree": 3, "disagree": 0}}, "all methods": {"on_each_member's_sign": {"agree": 3, "disagree": 0}, "on_each_pair's_order": {"agree": 3, "disagree": 0}}, "HSE06-D3(BJ) against r²SCAN+rVV10": {"on_each_member's_sign": {"agree": 3, "disagree": 0}, "on_each_pair's_order": {"agree": 3, "disagree": 0}, "mean_difference": -0.56, "mean_absolute_difference_as_percent_of_the_mean_size": 7.7, "mean_absolute_difference_in_changes_between_members_as_percent_of_their_mean_size": 6.2}, "rev-vdW-DF2 against r²SCAN+rVV10": {"on_each_member's_sign": {"agree": 3, "disagree": 0}, "on_each_pair's_order": {"agree": 3, "disagree": 0}, "mean_difference": -0.77, "mean_absolute_difference_as_percent_of_the_mean_size": 10.6, "mean_absolute_difference_in_changes_between_members_as_percent_of_their_mean_size": 3.3}, "ωB97M-V against r²SCAN+rVV10": {"on_each_member's_sign": {"agree": 3, "disagree": 0}, "on_each_pair's_order": {"agree": 3, "disagree": 0}, "mean_difference": -0.307, "mean_absolute_difference_as_percent_of_the_mean_size": 4.2, "mean_absolute_difference_in_changes_between_members_as_percent_of_their_mean_size": 2.6}, "RPBE against r²SCAN+rVV10": {"on_each_member's_sign": {"agree": 3, "disagree": 0}, "on_each_pair's_order": {"agree": 3, "disagree": 0}, "mean_difference": -1.87, "mean_absolute_difference_as_percent_of_the_mean_size": 25.7, "mean_absolute_difference_in_changes_between_members_as_percent_of_their_mean_size": 5.2}}}, {"quantity": "the energy to take up the last ligand from another reagent, in eV", "methods_and_checks": ["A model of a step in thermal atomic layer etching. Materials and reagents are varied systematically, so this pair needn't be a known or workable etch. Each value is the energy of its equation's right side less the left, so a large positive one is a very unfavourable step. What isn't in square brackets is a gas. Each gas is the one written molecule, though some would condense or form dimers, as those of Al and Ga do strongly. Plane-wave PAW DFT, with no zero-point terms. Learned potentials proposed the structures, r²SCAN+rVV10 converged them, and any other method is a single point on those. RPBE has no dispersion term, so can put a state that dispersion binds, as it does a large adsorbed molecule, far too high. This sort missed our check against the temperatures at which chlorosilanes and TiCl₄ begin to etch fluoride powders, which tests only an order. Over 17 cases, the energy of an atom's whole removal from one flat face in r²SCAN+rVV10 put 28 of 38 like pairs (74%) in the measured order, where the mark was 75% and chance gives 50%. Those cases rest on seven slabs, and no other ligand or sort of surface was tested. With two or more ligands on the atom, one search alone can miss a far lower form. "], "members": [{"member": "1", "note": "[surface] + Al(CH₃)₃ → [Al with 1 CH₃] + AlF(CH₃)₂.", "r²SCAN+rVV10": 0.0, "HSE06-D3(BJ)": -0.04, "rev-vdW-DF2": -0.09, "RPBE": 0.0, "ωB97M-V": -0.05}, {"member": "2", "note": "[Al with 1 CH₃] + Al(CH₃)₃ → [Al with 2 CH₃] + AlF(CH₃)₂. With 2 CH₃, a form with a ligand on a neighbouring atom may lie lower.", "r²SCAN+rVV10": 1.02, "HSE06-D3(BJ)": 0.91, "rev-vdW-DF2": 0.84, "RPBE": 0.79, "ωB97M-V": 0.98}, {"member": "3", "note": "[Al with 2 CH₃] + Al(CH₃)₃ → [Al with 3 CH₃] + AlF(CH₃)₂. With 2 CH₃, a form with a ligand on a neighbouring atom may lie lower. By a learned potential, the surface with 3 CH₃ on its Al atom and 3 F fewer is metastable by about 1.0 eV.", "r²SCAN+rVV10": 0.62, "HSE06-D3(BJ)": 0.55, "rev-vdW-DF2": 0.52, "RPBE": 0.61, "ωB97M-V": 0.65}], "agreement": {"margin": 0.03, "all methods but RPBE": {"on_each_member's_sign": {"agree": 2, "disagree": 0, "too_close_to_tell": 1}, "on_each_pair's_order": {"agree": 3, "disagree": 0}}, "all methods": {"on_each_member's_sign": {"agree": 2, "disagree": 0, "too_close_to_tell": 1}, "on_each_pair's_order": {"agree": 3, "disagree": 0}}, "HSE06-D3(BJ) against r²SCAN+rVV10": {"on_each_member's_sign": {"agree": 2, "disagree": 0, "too_close_to_tell": 1}, "on_each_pair's_order": {"agree": 3, "disagree": 0}, "mean_difference": -0.0733, "mean_absolute_difference_as_percent_of_the_mean_size": 13.4, "mean_absolute_difference_in_changes_between_members_as_percent_of_their_mean_size": 6.9}, "rev-vdW-DF2 against r²SCAN+rVV10": {"on_each_member's_sign": {"agree": 2, "disagree": 0, "too_close_to_tell": 1}, "on_each_pair's_order": {"agree": 3, "disagree": 0}, "mean_difference": -0.123, "mean_absolute_difference_as_percent_of_the_mean_size": 22.6, "mean_absolute_difference_in_changes_between_members_as_percent_of_their_mean_size": 8.8}, "ωB97M-V against r²SCAN+rVV10": {"on_each_member's_sign": {"agree": 2, "disagree": 0, "too_close_to_tell": 1}, "on_each_pair's_order": {"agree": 3, "disagree": 0}, "mean_difference": -0.02, "mean_absolute_difference_as_percent_of_the_mean_size": 7.3, "mean_absolute_difference_in_changes_between_members_as_percent_of_their_mean_size": 7.8}, "RPBE against r²SCAN+rVV10": {"on_each_member's_sign": {"agree": 2, "disagree": 0, "too_close_to_tell": 1}, "on_each_pair's_order": {"agree": 3, "disagree": 0}, "mean_difference": -0.08, "mean_absolute_difference_as_percent_of_the_mean_size": 14.6, "mean_absolute_difference_in_changes_between_members_as_percent_of_their_mean_size": 22.5}}}, {"quantity": "the energy of the whole removal from this site by that reagent, in eV", "methods_and_checks": ["A model of a step in thermal atomic layer etching. Materials and reagents are varied systematically, so this pair needn't be a known or workable etch. Each value is the energy of its equation's right side less the left, so a large positive one is a very unfavourable step. What isn't in square brackets is a gas. Each gas is the one written molecule, though some would condense or form dimers, as those of Al and Ga do strongly. Plane-wave PAW DFT, with no zero-point terms. Learned potentials proposed the structures, r²SCAN+rVV10 converged them, and any other method is a single point on those. RPBE has no dispersion term, so can put a state that dispersion binds, as it does a large adsorbed molecule, far too high. This sort missed our check against the temperatures at which chlorosilanes and TiCl₄ begin to etch fluoride powders, which tests only an order. Over 17 cases, the energy of an atom's whole removal from one flat face in r²SCAN+rVV10 put 28 of 38 like pairs (74%) in the measured order, where the mark was 75% and chance gives 50%. Those cases rest on seven slabs, and no other ligand or sort of surface was tested. With two or more ligands on the atom, one search alone can miss a far lower form. "], "members": [{"member": "1", "note": "[surface] + Al(CH₃)₃ → [vacancy] + AlF₂(CH₃) + AlF(CH₃)₂. In r²SCAN+rVV10 the vacancy can heal by 0.8 eV.", "r²SCAN+rVV10": 5.36, "HSE06-D3(BJ)": 4.89, "rev-vdW-DF2": 4.38, "RPBE": 2.89, "ωB97M-V": 5.1}, {"member": "2", "note": "[surface] + 2 Al(CH₃)₃ → [vacancy] + 3 AlF(CH₃)₂. In r²SCAN+rVV10 the vacancy can heal by 0.8 eV.", "r²SCAN+rVV10": 5.22, "HSE06-D3(BJ)": 4.76, "rev-vdW-DF2": 4.24, "RPBE": 2.75, "ωB97M-V": 4.96}, {"member": "3", "note": "[surface] + 2 Al(CH₃)₃ → [vacancy] + 3 AlF(CH₃)₂. In r²SCAN+rVV10 the vacancy can heal by 0.8 eV.", "r²SCAN+rVV10": 5.22, "HSE06-D3(BJ)": 4.76, "rev-vdW-DF2": 4.24, "RPBE": 2.75, "ωB97M-V": 4.96}], "agreement": {"margin": 0.03, "all methods but RPBE": {"on_each_member's_sign": {"agree": 3, "disagree": 0}, "on_each_pair's_order": {"agree": 2, "disagree": 0, "too_close_to_tell": 1}}, "all methods": {"on_each_member's_sign": {"agree": 3, "disagree": 0}, "on_each_pair's_order": {"agree": 2, "disagree": 0, "too_close_to_tell": 1}}, "HSE06-D3(BJ) against r²SCAN+rVV10": {"on_each_member's_sign": {"agree": 3, "disagree": 0}, "on_each_pair's_order": {"agree": 2, "disagree": 0, "too_close_to_tell": 1}, "mean_difference": -0.463, "mean_absolute_difference_as_percent_of_the_mean_size": 8.8, "mean_absolute_difference_in_changes_between_members_as_percent_of_their_mean_size": 7.1}, "rev-vdW-DF2 against r²SCAN+rVV10": {"on_each_member's_sign": {"agree": 3, "disagree": 0}, "on_each_pair's_order": {"agree": 2, "disagree": 0, "too_close_to_tell": 1}, "mean_difference": -0.98, "mean_absolute_difference_as_percent_of_the_mean_size": 18.6, "mean_absolute_difference_in_changes_between_members_as_percent_of_their_mean_size": 0.0}, "ωB97M-V against r²SCAN+rVV10": {"on_each_member's_sign": {"agree": 3, "disagree": 0}, "on_each_pair's_order": {"agree": 2, "disagree": 0, "too_close_to_tell": 1}, "mean_difference": -0.26, "mean_absolute_difference_as_percent_of_the_mean_size": 4.9, "mean_absolute_difference_in_changes_between_members_as_percent_of_their_mean_size": 0.0}, "RPBE against r²SCAN+rVV10": {"on_each_member's_sign": {"agree": 3, "disagree": 0}, "on_each_pair's_order": {"agree": 2, "disagree": 0, "too_close_to_tell": 1}, "mean_difference": -2.47, "mean_absolute_difference_as_percent_of_the_mean_size": 46.9, "mean_absolute_difference_in_changes_between_members_as_percent_of_their_mean_size": 0.0}}}]}